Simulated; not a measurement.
{"formula": "CoV2F9", "space_group": "C2", "property": "Bader charges", "method": {"name": "r²SCAN+U (U = 2.3 eV on Co and 1 eV on V), with Bader's analysis of the density", "program": "our DFT code", "known_error": "In our tests on over 100 crystals, our DFT code's and VASP's mean charges of an element differed by 0.01 e in the median, and by about 0.3 e at most, in perchlorates, where our DFT code's match a calculation with all the electrons."}, "notes": ["A Bader charge is not an oxidation state: in a salt it's usually smaller, and in an alloy it also counts how the atoms share the space.", "Our own script averages the atoms' charges, and gives any maximum of the density on a bond between two like atoms of a non-metal or metalloid to those atoms.", "Electrons between the atoms, as in an electride, count as an atom's unless the density has a maximum there.", "The remaining notes are on the crystal's structure and ground state.", "r²SCAN+U can choose the wrong magnetic order, or give one to a crystal that really has none.", "With a U, an order of the d orbitals can distort a crystal far more than it really does."], "caution": "The crystal's structure or ground state is in some doubt; see the notes after the results.", "structure": {"cell": {"a": 9.477, "b": 5.459, "c": 6.663, "beta": 90.05}, "sites": [["Co", "2a", 0, 0, 0], ["V", "4c", 0.1674, 0.4992, 0.3323], ["F", "2b", 0, 0.4885, 0.5], ["F", "4c", 0.0861, 0.7514, 0.1812], ["F", "4c", 0.0875, 0.2686, 0.1719], ["F", "4c", 0.1715, 0.0106, 0.8223], ["F", "4c", 0.2456, 0.7337, 0.5082]], "relaxed_in": "r²SCAN+U (U = 2.3 eV on Co and 1 eV on V)", "starting_structure": "a calculated one, made by putting other elements into a structure from the Materials Project or the Crystallography Open Database and relaxing it with the learned potential PET-OMat"}, "values": {"mean_charges_e": {"Co": 1.64, "V": 2.33, "F": -0.7}, "mean_basin_volumes_Å3": {"Co": 8.9, "V": 7.1, "F": 15.0}}, "ground_state": {"method": "r²SCAN+U", "program": "our DFT code", "energy_above_hull_meV_per_atom": 31, "magnetic_order": "ferromagnetic"}, "notes_on_the_results": {"notes": ["The basins leave out 8% of the cell, where the density is under 0.001 electrons per bohr³.", "The remaining notes are on the crystal's structure and ground state.", "The crystal's relaxation began in space group P-3m1 with 12 atoms in the primitive cell, and didn't keep that symmetry.", "The ground state's Fermi level lies about 0.3 eV below a gap of about 0.7 eV, with 1 hole between them for every 12 atoms.", "The crystal comes out as a metal with its U, which suits insulators: a U favours moments, and an order of charges or orbitals that would open a gap can be missed."]}, "run_times": {"this_property": ["Our DFT code, r²SCAN+U single point with Bader charges (12 atoms, 864 k-points, spin-polarised): 1.8 min on 16 vCPUs (AMD EPYC)."]}}